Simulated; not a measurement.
{"formula": "GaN", "crystal": "GaN", "space_group": "P6_3mc", "property": "how much a point defect lowers the lattice thermal conductivity", "of": {"defect": "Na on Ga's site", "site": "2b (0.3333, 0.6667, 0)", "charge": -2, "unpaired_electrons": 0, "guest's_distance_from_that_site_in_r²SCAN_Å": 0.02, "masses_amu": {"Na": 23.0, "Ga": 69.7}, "1e20_per_cm3_as_percent_of_the_atoms": 0.11}, "series": ["Defects on Ga's site in GaN, at a charge of −2, as scatterers of heat", "Na on Ga's site in GaN, at each charge, as a scatterer of heat", "Na on Ga's site in different crystals, at a charge of −2, as a scatterer of heat"], "method": {"programs": "VASP 6.6.1 for the forces, phono3py 4.13 for three-phonon scattering and the Boltzmann equation, FourPhonon 1.3 for four-phonon scattering, and our own scripts for the sum over the three lowest branches, isotope scattering (by Tamura's formula), relaxations, force constants and T-matrix", "steps": ["The defect's spin and starting structure were taken from a separate search of ours in VASP, among several structures. By that search's energies in r²SCAN, set against HSE06's band edges, this is its stable charge for Fermi levels from 1.47 to 3.21 eV above the valence-band top, in a gap of 3.21 eV.", "It was relaxed in r²SCAN in supercells of 72 and 192 sites, and from r²SCAN's structure in HSE06 and in PBEsol in 72, each at that method's own lattice constants, in a uniform background charge. Since one k-point can distort a defect in the small supercell, r²SCAN relaxed it there with 3 symmetric ones, and the force that one alone then leaves was taken out of the other two methods' relaxations. Its distances and stretching constants are given for the large supercell in r²SCAN, and for the small one in the other two.", "In each of those, force constants were calculated for the guest and its first neighbours, and for any far-moved or spin-bearing atoms and their neighbours, by moves of ±0.02 Å, with symmetry used for equivalent atoms. In r²SCAN's small supercell that was done for the nearest 18 atoms, out to about the second neighbours, and every method takes the outer ones' part from there. HSE06 and PBEsol take the change from the small supercell to the large one from r²SCAN. Further out, to about 9 Å, the change in the force constants comes from the defect's strain and the pure crystal's third-order constants.", "Each phonon's rate of scattering is the T-matrix's, which holds to all orders for one defect in an endless crystal (after Mingo and others, 2010). It's averaged over the defect's orientations, multiplied by the concentration, and added to the phonon's other rates. A rate that is given for a frequency is a weighted mean over the phonons within about 12% of it, each scaled to it as the fourth power (or within about 20% and as the square, for the pure crystal's). So near a sharp resonance it can be far from the rate at that very frequency. Mass and bonds interfere, so their separate parts don't add up to the whole. A resonance here is a frequency at which one scattering channel's phase shift rises through an odd multiple of π/2, where that channel scatters as strongly as it can. It may be sharp or very broad, and is counted only if the shift goes on by at least 0.1π before it falls back. The shifts are found with the crystal's spectrum smoothed over about 0.2% of its highest frequency, so a resonance that needs a sharper feature of that spectrum, such as a flat band's edge, isn't counted. In 200 tests on coarser grids of frequencies and wavevectors, 96% gave the same result within 3%. In the others the lowest resonance moved by up to 60%, or was found on only one grid.", "The pure crystal was relaxed in each method, at 0 K and with no thermal expansion. HSE06's was relaxed in r²SCAN with the hybrid's change in the forces and stress added, as found in a supercell of 72 atoms.", "Its harmonic force constants come from moving each atom by ±0.02 Å, in r²SCAN in a supercell of 192 atoms. HSE06's and PBEsol's are those, plus the method's own difference from r²SCAN in 72 atoms. Each supercell has one k-point, away from Γ, and a cutoff of 420 eV. The dipoles' long-range part has VASP's Born charges in PBEsol, and the electronic permittivity in r²SCAN from our DFT code. It's multiplied by 1.05 in HSE06 and 0.91 in PBEsol, as fitted to their distant force constants.", "Its third- and fourth-order constants were fitted to the forces in small, randomly shaken supercells, in r²SCAN and in PBEsol. HSE06 has no fit of its own. It takes r²SCAN's, with the third order multiplied by 0.99, the ratio of the two methods' cubic forces in one shaken supercell.", "The conductivity is the lattice's alone, with three-phonon, four-phonon and natural isotope scattering, and is a mean over directions unless one is named. Relaxation times were summed over a mesh of 10,935 wavevectors, except in the three lowest branches, which our own script summed over 6,000 distinct ones that crowd towards Γ. There the three- and four-phonon rates are interpolated, with the three-phonon ones near Γ calculated on meshes two and four times as fine. For longer waves than were calculated, both are taken to fall as the square of the frequency. What the full solution of the Boltzmann equation adds to the relaxation times' result was taken from a mesh of 2,025 wavevectors, and the tunnelling between branches was added."], "known_error": "This method missed our pass mark against measurements at 300 K. For 11 impurities that give few free carriers, r²SCAN's added thermal resistivity is typically off by a factor of 1.6, either way, where the mark was 1.5. The worst three are off by 2.5 to 3, and the conductivity itself typically by 22%. Of 21 pairs of their samples that differ clearly, 15 are in the right order. A twelfth impurity gave no result. It's much worse for dopants that give free carriers. For five in Si, 3C-SiC and GaN, the measured added resistivity is typically four times r²SCAN's, and can be far more, probably because the carriers' own scattering is left out. So these values aren't those of a crystal with that many free carriers. The change in the force constants is cut off beyond the nearest atoms, in every method alike. Against r²SCAN's own forces for a frozen sound wave, on ten dopants, that put the bonds' part of the scattering off by about 10% in the middle of the acoustic band, and by a typical factor of 1.5 (2.7 at worst) at the lowest frequencies tested, either way. Against published calculations of 12 defects, r²SCAN's added resistivity is within 40% for nine. For three shallow dopants it's about two to four times smaller than theirs, which we haven't explained."}, "results": {"r²SCAN": {"mean_conductivity_at_300_K_without_free_carriers_W_per_m_K": {"pure": 236, "1e17 per cm³": 236, "1e18 per cm³": 234, "1e19 per cm³": 213, "1e20 per cm³": 129, "1e21 per cm³": 43.3}, "defects_per_cm3_that_lower_it_by": {"a tenth": 1e+19, "half": 1.3e+20}, "with_1e20_defects_per_cm3": {"fall_at_300_K_percent": 45, "added_thermal_resistivity_at_300_K_m_K_per_kW": 3.5, "conductivity_at_300_K_with_part_of_the_scattering_W_per_m_K": {"the change of mass alone": 169, "the change of the bonds alone": 112}, "other_conductivities_W_per_m_K": {"across c, at 300 K": {"pure": 234, "with_defects": 129}, "along c, at 300 K": {"pure": 241, "with_defects": 129}, "at 200 K": {"pure": 388, "with_defects": 181}, "at 400 K": {"pure": 169, "with_defects": 102}, "at 600 K": {"pure": 106, "with_defects": 72.4}, "with boundaries that limit free paths to 20 nm, at 300 K": {"pure": 21.3, "with_defects": 17.5}, "with boundaries that limit free paths to 100 nm, at 300 K": {"pure": 61.5, "with_defects": 40.9}, "with boundaries that limit free paths to 1000 nm, at 300 K": {"pure": 147, "with_defects": 78.1}}, "below_which_half_of_the_heat_is_carried_by_relaxation_times_at_300_K": {"frequency_THz": {"pure": 3.5}, "free_path_nm": {"pure": 350}}, "mean_scattering_rates_of_phonons_at_300_K_per_ns": {"1 THz": {"by_the_defects": 0.14, "by_their_mass_alone": 0.02, "by_their_bonds_alone": 0.12, "in_the_pure_crystal": 1.3}, "1.5 THz": {"by_the_defects": 0.67, "by_their_mass_alone": 0.097, "by_their_bonds_alone": 0.65, "in_the_pure_crystal": 2.2}, "2 THz": {"by_the_defects": 2.1, "by_their_mass_alone": 0.3, "by_their_bonds_alone": 2.4, "in_the_pure_crystal": 3.9}, "3 THz": {"by_the_defects": 11, "by_their_mass_alone": 1.5, "by_their_bonds_alone": 48, "in_the_pure_crystal": 12}, "4 THz": {"by_the_defects": 41, "by_their_bonds_alone": 88, "in_the_pure_crystal": 30}, "6 THz": {"by_the_defects": 32, "by_their_mass_alone": 38, "by_their_bonds_alone": 60, "in_the_pure_crystal": 27}}}, "lowest_resonance": "none up to 8 THz, below which over 90% of the pure crystal's heat is carried", "the_guest's_neighbours": [{"to": "3 N", "distance_Å": 2.19, "stretching_constant_eV_per_Å2": 4.9}, {"to": "1 N", "distance_Å": 2.22, "stretching_constant_eV_per_Å2": 4.2}], "Ga's_neighbours_in_the_pure_crystal": [{"to": "4 N", "distance_Å": 1.95, "stretching_constant_eV_per_Å2": 8.2}], "principal_stiffnesses_against_moving_that_atom_alone_eV_per_Å2": {"Na": [7.9, 9.1, 9.1], "Ga in the pure crystal": [18.7, 19.2, 19.2]}}, "HSE06": {"mean_conductivity_at_300_K_without_free_carriers_W_per_m_K": {"pure": 234, "1e17 per cm³": 234, "1e18 per cm³": 232, "1e19 per cm³": 213, "1e20 per cm³": 132, "1e21 per cm³": 45.6}, "defects_per_cm3_that_lower_it_by": {"a tenth": 1.1e+19, "half": 1.4e+20}, "with_1e20_defects_per_cm3": {"fall_at_300_K_percent": 44, "added_thermal_resistivity_at_300_K_m_K_per_kW": 3.3, "conductivity_at_300_K_with_part_of_the_scattering_W_per_m_K": {"the change of mass alone": 173, "the change of the bonds alone": 115}, "other_conductivities_W_per_m_K": {"across c, at 300 K": {"pure": 235, "with_defects": 133}, "along c, at 300 K": {"pure": 234, "with_defects": 130}, "at 200 K": {"pure": 390, "with_defects": 188}, "at 400 K": {"pure": 167, "with_defects": 103}, "at 600 K": {"pure": 104, "with_defects": 72.6}, "with boundaries that limit free paths to 20 nm, at 300 K": {"pure": 21.5, "with_defects": 17.6}, "with boundaries that limit free paths to 100 nm, at 300 K": {"pure": 60.9, "with_defects": 40.7}, "with boundaries that limit free paths to 1000 nm, at 300 K": {"pure": 144, "with_defects": 77.8}}, "below_which_half_of_the_heat_is_carried_by_relaxation_times_at_300_K": {"frequency_THz": {"pure": 3.4}, "free_path_nm": {"pure": 370}}, "mean_scattering_rates_of_phonons_at_300_K_per_ns": {"1 THz": {"by_the_defects": 0.13, "by_their_mass_alone": 0.019, "by_their_bonds_alone": 0.11, "in_the_pure_crystal": 1.2}, "1.5 THz": {"by_the_defects": 0.62, "by_their_mass_alone": 0.093, "by_their_bonds_alone": 0.6, "in_the_pure_crystal": 2.1}, "2 THz": {"by_the_defects": 1.9, "by_their_mass_alone": 0.29, "by_their_bonds_alone": 2.2, "in_the_pure_crystal": 3.9}, "3 THz": {"by_the_defects": 10, "by_their_mass_alone": 1.4, "by_their_bonds_alone": 38, "in_the_pure_crystal": 12}, "4 THz": {"by_the_defects": 36, "by_their_mass_alone": 4.7, "by_their_bonds_alone": 96, "in_the_pure_crystal": 30}, "6 THz": {"by_the_defects": 33, "by_their_mass_alone": 36, "by_their_bonds_alone": 60, "in_the_pure_crystal": 29}}}, "lowest_resonance": "none up to 8 THz, below which over 90% of the pure crystal's heat is carried", "the_guest's_neighbours": [{"to": "3 N"}, {"to": "1 N", "distance_Å": 2.2, "stretching_constant_eV_per_Å2": 4.5}], "Ga's_neighbours_in_the_pure_crystal": [{"to": "3 N", "distance_Å": 1.94, "stretching_constant_eV_per_Å2": 8.1}, {"to": "1 N", "distance_Å": 1.95, "stretching_constant_eV_per_Å2": 7.6}], "principal_stiffnesses_against_moving_that_atom_alone_eV_per_Å2": {"Na": [8.0, 8.9, 8.9], "Ga in the pure crystal": [18.4, 19.4, 19.4]}}, "PBEsol": {"mean_conductivity_at_300_K_without_free_carriers_W_per_m_K": {"pure": 221, "1e17 per cm³": 221, "1e18 per cm³": 218, "1e19 per cm³": 200, "1e20 per cm³": 124, "1e21 per cm³": 42.5}, "defects_per_cm3_that_lower_it_by": {"a tenth": 1.1e+19, "half": 1.4e+20}, "with_1e20_defects_per_cm3": {"fall_at_300_K_percent": 44, "added_thermal_resistivity_at_300_K_m_K_per_kW": 3.5, "conductivity_at_300_K_with_part_of_the_scattering_W_per_m_K": {"the change of mass alone": 160, "the change of the bonds alone": 107}, "other_conductivities_W_per_m_K": {"across c, at 300 K": {"pure": 220, "with_defects": 125}, "along c, at 300 K": {"pure": 223, "with_defects": 123}, "at 200 K": {"pure": 367, "with_defects": 176}, "at 400 K": {"pure": 157, "with_defects": 97.4}, "at 600 K": {"pure": 97.0, "with_defects": 68.3}, "with boundaries that limit free paths to 20 nm, at 300 K": {"pure": 20.6, "with_defects": 17.0}, "with boundaries that limit free paths to 100 nm, at 300 K": {"pure": 58.6, "with_defects": 39.7}, "with boundaries that limit free paths to 1000 nm, at 300 K": {"pure": 138, "with_defects": 75.4}}, "below_which_half_of_the_heat_is_carried_by_relaxation_times_at_300_K": {"frequency_THz": {"pure": 3.4}, "free_path_nm": {"pure": 350}}, "mean_scattering_rates_of_phonons_at_300_K_per_ns": {"1 THz": {"by_the_defects": 0.15, "by_their_mass_alone": 0.021, "by_their_bonds_alone": 0.13, "in_the_pure_crystal": 1.3}, "1.5 THz": {"by_the_defects": 0.72, "by_their_mass_alone": 0.1, "by_their_bonds_alone": 0.71, "in_the_pure_crystal": 2.4}, "2 THz": {"by_the_defects": 2.3, "by_their_mass_alone": 0.32, "by_their_bonds_alone": 2.7, "in_the_pure_crystal": 4.1}, "3 THz": {"by_the_defects": 13, "by_their_mass_alone": 1.6, "by_their_bonds_alone": 73, "in_the_pure_crystal": 13}, "4 THz": {"by_the_defects": 48, "by_their_mass_alone": 5.8, "by_their_bonds_alone": 73, "in_the_pure_crystal": 33}, "6 THz": {"by_the_defects": 29, "by_their_mass_alone": 41, "by_their_bonds_alone": 58, "in_the_pure_crystal": 29}}}, "lowest_resonance": "none up to 7.8 THz, below which over 90% of the pure crystal's heat is carried", "the_guest's_neighbours": [{"to": "3 N"}, {"to": "1 N", "distance_Å": 2.2, "stretching_constant_eV_per_Å2": 4.4}], "Ga's_neighbours_in_the_pure_crystal": [{"to": "4 N", "distance_Å": 1.95, "stretching_constant_eV_per_Å2": 7.9}], "principal_stiffnesses_against_moving_that_atom_alone_eV_per_Å2": {"Na": [7.7, 8.6, 8.6], "Ga in the pure crystal": [17.7, 18.4, 18.4]}}}, "structure": {"host": {"cell_in_Å": {"r²SCAN": {"a": 3.189, "c": 5.193}, "HSE06": {"a": 3.184, "c": 5.18}, "PBEsol": {"a": 3.181, "c": 5.182}}, "sites_in_r²SCAN": [["Ga", "2b", 0.3333, 0.6667, 0.0], ["N", "2b", 0.3333, 0.6667, 0.3768]], "starting_structure": "a calculated one from the Materials Project"}, "the_guest's_place_in_r²SCAN_as_fractions_of_the_cell": [0.334, 0.667, 0.997], "nearby_atoms_in_r²SCAN_in_Å_from_the_guest_with_x_along_a_and_y_in_the_plane_of_a_and_b": [["Na", 0.0, 0.0, 0.0], ["N", 1.79, -1.04, -0.71], ["N", 0.0, 2.07, -0.71], ["N", -1.79, -1.04, -0.71], ["N", 0.0, 0.0, 2.22], ["Ga", 1.61, -0.93, -2.56], ["Ga", 0.0, 1.86, -2.56], ["Ga", -1.61, -0.93, -2.56], ["Ga", 1.58, 2.77, 0.0], ["Ga", 1.58, -0.91, 2.62], ["Ga", -1.58, 2.77, 0.0], ["Ga", 0.0, 1.82, 2.62], ["Ga", 1.61, -2.75, 0.0], ["Ga", 3.19, -0.02, 0.0], ["Ga", -3.19, -0.02, 0.0], ["Ga", -1.58, -0.91, 2.62], ["Ga", -1.61, -2.75, 0.0], ["N", 0.0, 0.0, -3.22]]}, "notes": {"on all the methods": ["These values are for this defect alone, spread at random, with no clusters or precipitates. The higher concentrations may be far more than the crystal can dissolve.", "A charged defect comes with free carriers or with other defects that balance its charge, and their own scattering is left out, as is any heat that carriers conduct. For a shallow dopant, the free carriers can scatter more than the dopant does.", "The charge's pull on the ions is included only within the supercell. In 16 tests in r²SCAN, carrying it on to 11 Å by Coulomb's law typically raised the added resistivity by about 10% (from −4 to +21%), so it's probably a little low here, unless other charges screen that pull. The rates at the lowest frequencies typically rose by half, and at most nearly threefold, while some others fell. In 56 more tests it moved the lowest resonance by over 10% in about a tenth, and at most by a factor of two.", "Spin–orbit coupling is left out.", "In r²SCAN, the added resistivity at 1e20 per cm³ changes by 1.5% without the finest mesh of wavevectors, by relaxation times, and by 1.1% if the second neighbours' own force constants come from the strain alone.", "The pure crystal's own force constants and scattering rates were calculated once beforehand, in 599 core-hours, which the runs below leave out.", "VASP prints its BRMIX warning once in a charged cell's first, rough run, since that starts from neutral atoms' density. That one is harmless."]}, "run_times": ["r²SCAN relaxation in VASP, 4 runs (72 to 192 atoms): 394 to 5,950 s each on 32 vCPUs (AMD EPYC, Intel Xeon).", "r²SCAN relaxation in VASP (72 atoms): 820 s on 16 vCPUs (AMD EPYC).", "r²SCAN force constants in VASP, 2 runs (72 atoms): 1,654 to 2,798 s each on 16 vCPUs (AMD EPYC).", "the change in the force constants, and the supercell's stability, 4 runs: 2 s each on 4 vCPUs (AMD EPYC, Intel Xeon).", "r²SCAN force constants in VASP, 3 runs (192 atoms): 1,787 to 3,640 s each on 32 vCPUs (AMD EPYC, Intel Xeon).", "the T-matrix, and the Boltzmann equation in phono3py, 3 runs: 168 to 218 s each on 16 vCPUs (AMD EPYC, Intel Xeon).", "the scattering's phase shifts, for any resonances, 3 runs: 61 to 94 s each on 16 vCPUs (Intel Xeon).", "HSE06 relaxation in VASP (72 atoms): 779 s on 32 vCPUs (Intel Xeon).", "HSE06 force constants in VASP, 3 runs (72 atoms): 1,263 to 2,127 s each on 32 vCPUs (AMD EPYC).", "PBEsol relaxation in VASP (72 atoms): 190 s on 16 vCPUs (Intel Xeon).", "PBEsol force constants in VASP (72 atoms): 799 s on 16 vCPUs (AMD EPYC)."]}